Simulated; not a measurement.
{"formula": "Fe2SeS", "space_group": "P4mm", "property": "band gap", "method": {"name": "HSE06, without phonons or spin–orbit coupling", "program": "dft", "known_error": "In our tests on 44 magnetic insulators of 3d metals, HSE06 missed the measured gap, mostly an edge of absorption, by 0.7 eV on average, and was usually too wide."}, "notes": ["Whether the gap is direct is judged in the zone of the magnetic cell, which is twice as large as the crystal's primitive cell and folds its bands.", "HSE06 can open a false gap in a magnetic chalcogenide, pnictide or intermetallic compound of V, Cr, Fe, Co or Ni that is really a metal, or make a real gap far too wide: in one of our tests three times the measured one.", "The remaining notes are on the crystal's structure and ground state.", "In square sheets of Fe in tetrahedra, r²SCAN gives moments that are too large, and often a gap. Real crystals with such sheets are mostly metals, with smaller moments or, as in FeSe and LiFeAs, no magnetic order.", "r²SCAN+rVV10 can choose the wrong magnetic order, or give one to a crystal that really has none."], "caution": "The crystal's structure or ground state is in some doubt; see the notes after the results.", "values": {"band_gap_eV": 1.98, "gap_type": "indirect", "least_direct_gap_eV": 2.08}, "structure": {"cell": {"a": 3.865, "c": 5.261}, "sites": [["Fe", "2c", 0.5, 0, 0], ["Se", "1a", 0, 0, 0.277], ["S", "1b", 0.5, 0.5, 0.7657]], "relaxed_in": "r²SCAN+rVV10", "starting_structure": "a calculated one from the Alexandria database"}, "ground_state": {"method": "r²SCAN+rVV10", "program": "dft", "energy_above_hull_meV_per_atom": 0, "band_gap_eV": 0.6, "magnetic_order": "antiferromagnetic"}, "notes_on_the_results": {"notes": ["HSE06 was started in more than one way, since it can stay in whichever state of an open shell it begins with.", "The run that is given began from a filling of the orbitals that a search in PBEsol+U had found, with a U on the d or f orbitals in its semilocal first stage alone.", "It ends 6.0 meV per atom below the state that HSE06 reaches from r²SCAN+rVV10's moments alone, on the same structure.", "The remaining notes are on the crystal's structure and ground state.", "The crystal's relaxation moved far from the starting structure.", "The crystal's relaxation began in space group Pm with 4 atoms in the primitive cell, and ended within 0.03 Å of the higher symmetry of space group P4mm.", "In its magnetic order, a distortion strains the crystal by up to 2.3%, which is averaged out in the structure that is given."]}, "run_times": {"this_property": ["HSE06 single point with band energies (8 atoms, 60 k-points, bands at 9 k-points, spin-polarised): 56 s on 16 vCPUs (AMD EPYC).", "PBEsol+U single point (8 atoms, 3×3×3 k-mesh, spin-polarised): 16 s on 4 vCPUs (Intel Xeon).", "PBEsol+U single point (8 atoms, 3×3×3 k-mesh, spin-polarised): 10 s on 16 vCPUs (Intel Xeon).", "PBEsol+U search for the lowest filling of the orbitals (8 atoms, 3×3×3 k-mesh, spin-polarised, light settings): 2.0 min on 4 vCPUs (Intel Xeon).", "HSE06 single point with band energies (8 atoms, 60 k-points, bands at 9 k-points, spin-polarised): 16 min on 16 vCPUs (Intel Xeon).", "Together these used 4.6 vCPU-hours."]}}